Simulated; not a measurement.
{"material": "amorphous Al₆₉Si₂₆B₅ oxide", "nominal_atomic_percent": {"Al": 26.24, "B": 1.9, "O": 61.98, "Si": 9.89}, "how_its_cells_were_made": "The learned potential PET-MAD-S 1.6 cooled 6 melts of about 100 atoms (starting temperature 4100 to 4500 K) at 110 to 120 K/ps, with its pressure corrected to DFT's, to 45% of their starting temperature, and then to 300 K in a few ps. VASP, in r²SCAN+rVV10 without spin, then relaxed each glass's atoms and volume at 0 K. Springs kept the hot anions from pairing. So fast a quench leaves more disorder than a real glass has, and the composition may really crystallise or unmix.", "cell": "Number 4 of 6. One cell's values scatter about the glass's.", "atoms_in_the_cell": {"Al": 26, "B": 2, "O": 60, "Si": 9}, "structure": {"method": "A learned potential's quench, last relaxed in r²SCAN+rVV10 by our DFT code.", "cubic_cell_side_angstrom": 10.279, "positions_angstrom": {"Al": [[9.14, 4.22, 2.48], [5.53, 8.16, 5.07], [7.18, 3.64, 10.16], [3.21, 6.14, 5.69], [2.06, 7.65, 1.93], [9.56, 2.48, 7.71], [8.64, 5.25, 8.49], [7.28, 8.84, 2.63], [2.12, 8.53, 9.29], [2.44, 8.95, 6.0], [2.01, 5.17, 2.92], [1.74, 2.65, 1.6], [7.87, 7.65, 7.1], [0.41, 7.55, 6.84], [9.62, 8.71, 4.6], [1.53, 5.48, 8.13], [5.65, 0.86, 3.57], [8.83, 5.51, 5.4], [3.23, 10.12, 2.36], [8.64, 1.57, 2.1], [6.61, 6.8, 10.27], [3.45, 5.88, 10.15], [7.98, 1.13, 5.6], [3.03, 1.72, 5.09], [6.1, 0.76, 0.77], [4.56, 8.82, 0.02]], "B": [[7.36, 9.11, 9.42], [0.77, 0.33, 0.79]], "O": [[5.85, 3.35, 7.75], [7.39, 0.3, 2.0], [2.29, 6.77, 9.16], [0.45, 7.88, 1.09], [8.45, 9.89, 9.57], [6.01, 6.71, 4.25], [7.45, 5.37, 9.79], [8.18, 3.14, 1.33], [2.63, 8.75, 3.16], [7.36, 7.82, 8.91], [9.91, 0.76, 1.28], [0.91, 3.54, 7.81], [6.6, 1.63, 4.74], [7.9, 5.77, 6.96], [9.11, 5.75, 1.63], [5.63, 2.02, 2.05], [8.76, 10.16, 4.73], [1.93, 0.78, 1.5], [1.16, 2.69, 10.27], [4.67, 10.12, 1.31], [3.84, 0.91, 3.73], [9.2, 7.25, 5.63], [4.21, 5.32, 6.88], [7.71, 1.35, 7.37], [8.59, 3.51, 8.75], [5.4, 4.04, 0.36], [0.9, 8.66, 5.29], [3.02, 0.33, 6.35], [2.77, 4.44, 9.17], [3.94, 2.83, 5.99], [2.96, 1.8, 8.57], [2.9, 8.54, 0.62], [3.05, 5.24, 4.26], [10.27, 0.96, 8.04], [9.41, 8.67, 7.63], [2.78, 6.0, 1.51], [6.08, 4.29, 5.37], [5.55, 4.54, 2.82], [6.62, 8.5, 6.34], [3.81, 7.89, 5.63], [8.93, 8.12, 3.04], [5.24, 0.81, 7.65], [9.28, 2.56, 3.45], [6.88, 7.78, 1.36], [1.61, 8.69, 7.6], [10.14, 6.13, 8.24], [6.16, 9.62, 9.83], [9.34, 2.34, 5.94], [3.31, 3.31, 1.95], [0.85, 6.59, 3.12], [0.79, 3.92, 2.42], [3.64, 9.52, 8.82], [10.21, 4.5, 5.03], [4.87, 7.0, 10.03], [7.98, 5.02, 3.88], [6.59, 1.91, 9.72], [1.42, 2.18, 4.62], [5.94, 9.33, 3.74], [1.67, 6.27, 6.53], [0.82, 9.82, 9.86]], "Si": [[4.97, 3.96, 6.49], [6.32, 5.17, 4.06], [1.97, 3.02, 8.95], [0.0, 2.91, 4.74], [6.37, 1.86, 8.07], [9.82, 9.88, 8.68], [3.68, 0.56, 7.86], [9.88, 7.04, 2.14], [4.92, 3.49, 1.79]]}}, "density": {"method": "The volume that VASP's r²SCAN+rVV10 gave after the learned potential's quench.", "known_error": "It was 4% from the measured density (root mean square) in 45 oxide glasses and dense films.", "g_per_cm3": 2.96}, "thermal_conductivity": {"method": "Calculated by the harmonic theory of Allen and Feldman, in r²SCAN+rVV10 without spin, by our plane-wave PAW DFT code. That relaxed the cell's atoms again at its volume, to 0.003 eV/Å, and found its force constants by perturbation theory, at 500 eV and Γ. They were interpolated to 4×4×4 wavevectors, with the long-ranged forces of the Born charges. A mode's diffusivity sums its couplings to the others by the heat flux, and we gave that sum's delta function a Gaussian's standard deviation of 1.6 meV, which is four spacings of the lower half of the modes. The modes have Bose–Einstein statistics, and the structure is frozen at every temperature. Anharmonicity, the long free paths of sound waves, any electrons' heat and a film's interfaces are left out.", "known_error": "It usually reads low, and it failed its check on films. For about 55 bulk oxide glasses at room temperature, it gave a median 0.8 of the measured value, and 0.65 to 1.1 for eight in ten. About a quarter of those were measured as diffusivities, which we multiplied by our own heat capacities. For 19 oxide and nitride films the median was 0.8 too, but that range was 0.5 to 1.6, and it predicted the changes between one laboratory's films no better than assuming none. In–Zn and In–Ga–Zn oxides read 0.45 to 0.75, and no oxide of Hf or Zr could be checked. Other temperatures are nearly unchecked, and the cold values can be much lower still, as Si₃N₄'s was at 100 K.", "at_300_k_w_per_m_k": 1.33, "along_x_y_and_z_at_300_k_w_per_m_k": [1.39, 1.41, 1.2], "by_temperature_w_per_m_k": {"100 K": 0.55, "150 K": 0.843, "200 K": 1.06, "250 K": 1.22, "300 K": 1.33, "400 K": 1.48, "500 K": 1.57, "600 K": 1.62}}, "dielectric_response": {"method": "Perturbation theory in r²SCAN+rVV10 by our DFT code, on a shifted 2×2×2 mesh, with the ions' part from the harmonic modes at Γ. One soft mode can dominate that part in a cell.", "known_error": "These weren't themselves checked against measurements. In 356 oxide cells both constants were a median 2% above those of a method in VASP, whose static constant erred by about 25% against measured oxides. That one was 1.6 to 1.8 times too high for five of nine films with much La or Zr, and only 0.4 to 0.6 of the four highest measured constants, those of Nb₂O₅, SrTa₂O₆, LaLuO₃ and a bismuth borate.", "electronic_dielectric_constant": 2.69, "static_dielectric_constant": 7.42, "mean_born_charges_e": {"Al": 2.79, "B": 2.33, "O": -1.78, "Si": 3.28}}, "run_times": ["r²SCAN+rVV10 relaxation, perturbation theory with a field and Allen–Feldman sums in our DFT code (97 atoms): 337 s on 16 vCPUs (AMD EPYC)."]}